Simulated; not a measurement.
{"formula": "CuZn", "space_group": "Pm-3m", "property": "relaxed structure and ground state", "method": {"name": "r²SCAN", "program": "VASP 6.6.1", "in_general": "The crystal is relaxed with density functional theory in VASP, a plane-wave PAW code, using r²SCAN, a meta-GGA functional, with spin. DFT starts from a learned potential's guess (PET-MAD or PET-OMat) where that lies near the starting structure, and from the starting structure too where the guess goes far. A few collinear magnetic orders are tried wherever a moment survives, and the relaxation keeps the starting symmetry unless such an order lowers it. All this is at 0 K, for perfectly ordered crystals, without zero-point energy, spin–orbit coupling, a Hubbard U or long-range dispersion forces. VASP gives the energies, forces and stresses, and our own optimiser moves the atoms and the cell, with the stress corrected for the finite cutoff."}, "structure": {"cell": {"a": 2.919}, "sites": [["Cu", "1a", 0, 0, 0], ["Zn", "1b", 0.5, 0.5, 0.5]], "relaxed_in": "r²SCAN", "starting_structure": "a measured one from the Crystallography Open Database", "before_relaxation": {"space_group": "Pm-3m", "cell": {"a": 2.945}, "sites": [["Cu", "1a", 0, 0, 0], ["Zn", "1b", 0.5, 0.5, 0.5]]}}, "values": {"volume_Å3_per_atom": 12.44, "density_g_per_cm3": 8.61, "formation_energy_eV_per_atom": -0.107, "cohesive_energy_eV_per_atom": 2.78, "band_gap_eV": 0.0, "magnetic_order": "none"}, "measured": ["Measured at an unlisted temperature: a = 2.945 Å (Wyckoff, Crystal Structures, volume 1, 1963; COD 9008814). The relaxed volume is 2.6% smaller."], "notes_on_the_results": {"notes": ["Relaxed CuZn: space group Pm-3m, 2 atoms in the primitive cell, 12.44 Å³ per atom, 8.61 g/cm³", "Neighbours: Cu has 8 Zn at 2.53 Å and 6 Cu at 2.92 Å. Zn has 8 Cu at 2.53 Å and 6 Zn at 2.92 Å.", "Formation energy: −0.107 eV per atom, from fcc Cu (space group Fm-3m) and hcp Zn (space group P6_3/mmc).", "Magnetism: no moments. No lower state came from starting with parallel spins.", "Band gap (r²SCAN): none, so it is a metal. The density of states at the Fermi level, averaged over about 0.1 eV, is 0.23 per eV per atom."]}, "run_times": {"this_calculation": ["VASP, r²SCAN single point, 3 runs (2 atoms, light settings): from 17 s (1,458 k-points) to 26 s (1,458 k-points, spin-polarised) on 4 vCPUs (AMD EPYC), summing to 65 s.", "The learned potential PET-OMat, finite-difference Hessian to precondition DFT's relaxation, 2 runs (2 atoms): 8 to 10 s each on 4 vCPUs (Intel Xeon).", "VASP, r²SCAN relaxation, 2 runs (2 atoms, 2 steps): 52 s (2,048 k-points) and 67 s (4,394 k-points) on 4 vCPUs (AMD EPYC).", "VASP, r²SCAN single point with band energies (2 atoms, 2,048 k-points, bands at 176 k-points): 37 s on 4 vCPUs (AMD EPYC).", "Together these used 16 vCPU-minutes."]}}